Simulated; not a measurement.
{"material": "amorphous SiO₂/largely crystalline HfO₂ with an oxide layer of 50% Dy and 50% Po", "family": "dipole layers between amorphous silica and largely crystalline hafnia", "design": {"dopant": "Dy", "codopant": "Po", "share": 50}, "added_cations_1e14_per_cm2": {"Dy": 3.63, "Po": 3.63}, "method": "Learned potentials made this structure. NEP89 quenched the two films, and PET-MAD relaxed them, and then, with every mass set to 25 u, melted the middle of the stack at 5000 K, held it at 3200 K for 4.5 ps, cooled it to 1400 K in 9 ps and then to 100 K, and relaxed it. r²SCAN in our DFT code at 500 eV (PAW, Γ point, dipole correction) then relaxed it for up to 12 steps, towards 0.12 eV/Å. Atoms tagged 0 stayed where the potentials put them, and those tagged 2 moved as one body. The undoped stacks' and crystalline oxides' values were calculated beforehand in our DFT code, with the same PAW files. A threshold shift is the vacuum step of a blank, which is the same stack with a layer of HfO₂, less this stack's. The learned potential is poor for open 4f shells, so it melted Y in place of Dy, and only the DFT relaxation tells the two apart. There Dy is trivalent, with its 4f electrons held in the core, so their levels are left out of the gap.", "check_against_measurements": "This method missed its check: for six elements, differences between mean shifts were 0.32 V off, where 0.25 was allowed and predicting no change gives 0.44. That supports a large change's direction, and not its size. The other quantities are unchecked. Measured with Dy alone, in other stacks: about −0.25 V from a 1 nm cap, of which an unknown share reached the interface (Van Elshocht et al., Journal of Vacuum Science and Technology B 27, 209, 2009). No measured shift was compared for Po.", "limits": "There is no silicon channel, gate metal or fixed charge, and the layer was put at the interface by hand. The potentials have no explicit long-range electrostatics. PET-MAD's energies favour large dipoles more than r²SCAN's do, so it probably exaggerates differences between layers. The slab's free faces can set its gap. The melt's height is fixed by an assumed volume for each oxide, which the added thickness mostly repeats.", "note": "This is one small glass. Its step scatters from glass to glass by 0.6 to 1.2 V, depending on the layer, so only the mean of many is a prediction. A state's shares are as our DFT code divides it among the atoms, and another division would give other shares.", "caution": "Some of these results are doubtful; see the notes after them.", "zero_of_the_shifts": "The blank only adds HfO₂ to HfO₂, which should shift nothing, yet its vacuum step lies 0.26 ± 0.05 V from that of the stack with no layer, for an unknown cause. So the zero of these shifts is unsure by about that much, and those from the blank were mostly more negative than the measured ones.", "threshold_shift_of_all_cells_V": {"mean": -0.681, "standard_error": 0.073, "cells": 126, "mean_from_the_stack_with_no_layer": -0.402}, "r2SCAN": {"vacuum_step_hafnia_less_silica_eV": -0.132, "slab_gap_eV": 2.642, "highest_filled_state_shares": {"Si": 0.0, "O": 0.96, "Hf": 0.04, "Dy": 0.0, "Po": 0.0}, "lowest_empty_state_shares": {"Si": 0.01, "O": 0.49, "Hf": 0.06, "Dy": 0.05, "Po": 0.4}, "threshold_shift_V": -1.376, "largest_force_left_eV_per_angstrom": 0.112, "dopants": {"Dy": {"effective_coordination_number": 5.45, "oxygen_bond_angstrom": 2.275, "share_of_its_oxygens_on_Si": 0.41, "share_of_its_oxygens_on_Hf": 0.64}, "Po": {"effective_coordination_number": 3.32, "oxygen_bond_angstrom": 2.043, "share_of_its_oxygens_on_Si": 0.29, "share_of_its_oxygens_on_Hf": 0.64}}, "Si_O_Si_bridges": 40, "oxygens_on_one_Si": 16, "O_O_bonds": 0}, "structure_from_the_learned_potentials": {"cell_angstrom": [10.5, 10.5, 30.0], "elements": "Si O O O O O O Si O Si O O Si O Si Si O O O O O O O Si O Si Si Si O Si O O Si O Si O O O Si Si O O O O O O Si Si O O O O O O Si Si O O O O O Si Si O O O O Si O Si O Si O Hf Hf O Hf Hf Hf O O Hf Hf O O Hf Hf O Hf O O O O O O O Hf O Hf Hf O O O Hf O O O O O O Hf O O Hf O O O Hf O O O Hf O O O Hf O Hf O O O O O O O Hf Hf O Hf Hf O O O O O O O O O Dy Dy O Po Dy O O O Po O O Po O O O Po Dy", "tags": "0001010101010001011001101010100111000001011010011110001100101100101111101222212122212212112121222111122122112211111112222221122111212121122121111111111111111111111111", "positions_angstrom": [[4.192, 7.309, 6.534], [10.113, 2.678, 7.21], [5.676, 0.878, 5.412], [3.16, 5.562, 11.979], [7.445, 2.252, 6.917], [4.906, 8.034, 13.041], [2.158, 2.069, 6.688], [4.7, 9.116, 11.879], [2.629, 6.923, 6.306], [8.968, 1.704, 10.665], [1.363, 6.406, 8.634], [10.32, 0.476, 15.931], [7.486, 5.762, 8.868], [6.693, 7.176, 8.755], [5.198, 10.013, 6.231], [9.262, 9.275, 10.268], [8.448, 8.192, 6.667], [9.61, 3.149, 10.944], [0.938, 5.47, 13.194], [10.499, 6.681, 6.267], [5.989, 3.708, 5.544], [3.771, 3.44, 10.421], [1.552, 7.357, 11.278], [3.377, 1.341, 7.484], [2.554, 4.417, 18.545], [1.363, 6.176, 7.006], [8.768, 8.889, 13.166], [5.959, 2.256, 6.294], [7.972, 10.254, 13.571], [1.162, 3.162, 7.37], [6.44, 9.789, 7.252], [1.531, 2.379, 16.689], [0.638, 6.884, 10.009], [10.424, 8.325, 9.696], [8.837, 1.728, 7.514], [5.156, 6.067, 6.174], [8.263, 9.516, 9.07], [6.666, 4.734, 7.914], [5.213, 7.354, 9.372], [0.75, 1.748, 15.438], [4.788, 8.552, 5.628], [8.691, 8.787, 16.083], [4.908, 5.882, 10.082], [4.737, 2.256, 7.394], [10.348, 9.144, 13.452], [1.644, 3.34, 8.925], [6.424, 5.077, 6.32], [6.906, 0.683, 12.769], [7.715, 1.524, 11.647], [4.28, 5.612, 14.475], [5.789, 10.316, 12.018], [8.926, 6.031, 8.185], [8.643, 1.626, 9.122], [3.774, 10.405, 6.9], [5.039, 4.266, 13.955], [9.094, 4.695, 11.196], [4.245, 7.67, 8.131], [7.83, 5.786, 5.819], [5.031, 8.526, 10.418], [1.404, 4.589, 6.683], [4.296, 1.359, 16.086], [2.007, 6.498, 12.596], [8.938, 6.659, 6.674], [8.978, 0.225, 6.902], [9.878, 0.262, 10.824], [2.813, 1.052, 8.981], [10.226, 5.697, 10.604], [2.53, 2.428, 9.967], [1.806, 1.872, 11.269], [4.323, 4.801, 11.167], [7.763, 5.076, 10.31], [8.029, 9.513, 7.46], [6.094, 8.859, 18.286], [9.601, 1.436, 24.162], [4.354, 9.269, 23.061], [0.855, 7.83, 24.585], [6.102, 1.434, 24.162], [4.604, 8.267, 19.595], [9.601, 6.685, 24.16], [3.3, 9.398, 15.555], [2.603, 8.153, 22.768], [7.851, 9.272, 23.064], [2.603, 6.682, 24.158], [6.164, 6.925, 19.993], [0.849, 5.39, 24.527], [0.852, 4.019, 23.059], [8.508, 3.328, 19.126], [7.847, 5.392, 24.534], [1.542, 8.631, 19.074], [2.845, 1.543, 19.866], [7.853, 2.584, 24.588], [9.281, 5.929, 15.749], [6.103, 2.905, 22.772], [3.243, 9.791, 11.995], [7.854, 7.833, 24.588], [4.352, 7.83, 24.586], [7.851, 4.022, 23.062], [7.781, 4.101, 20.894], [10.404, 6.118, 17.654], [7.694, 8.199, 19.246], [8.102, 9.192, 20.916], [2.602, 2.902, 22.767], [4.35, 2.581, 24.586], [8.537, 0.195, 16.858], [7.848, 0.143, 24.536], [9.59, 0.183, 22.577], [1.662, 0.886, 14.315], [3.751, 3.188, 14.034], [0.855, 2.581, 24.586], [2.598, 0.178, 22.576], [10.083, 4.748, 14.325], [3.501, 6.674, 16.74], [4.5, 9.731, 20.85], [4.864, 9.98, 16.898], [6.49, 3.962, 18.66], [5.678, 8.469, 15.723], [4.254, 4.352, 20.833], [0.853, 9.269, 23.06], [9.601, 8.157, 22.773], [6.098, 0.182, 22.576], [0.849, 0.14, 24.529], [4.352, 4.02, 23.059], [2.599, 5.428, 22.575], [5.292, 1.018, 18.528], [8.693, 9.877, 18.644], [6.103, 6.682, 24.161], [6.096, 5.431, 22.574], [6.073, 4.983, 20.403], [1.041, 3.944, 20.852], [3.052, 7.282, 20.128], [4.353, 0.139, 24.532], [9.603, 1.897, 19.953], [6.103, 8.155, 22.773], [1.094, 5.265, 16.093], [9.59, 5.432, 22.575], [2.279, 5.331, 20.362], [9.755, 10.437, 20.386], [9.602, 2.906, 22.773], [2.602, 1.433, 24.159], [4.08, 7.599, 14.806], [4.352, 5.388, 24.531], [0.735, 8.055, 17.28], [0.829, 6.578, 19.383], [3.412, 9.224, 18.294], [10.354, 2.835, 14.651], [8.839, 4.804, 12.778], [2.235, 7.561, 13.834], [6.11, 1.629, 13.808], [0.723, 0.025, 18.883], [1.313, 0.036, 12.16], [1.17, 2.426, 18.928], [5.403, 4.395, 12.357], [3.003, 4.739, 16.522], [6.151, 2.547, 16.818], [8.562, 6.791, 18.197], [8.062, 7.558, 13.788], [0.689, 9.103, 20.897], [7.549, 7.2, 15.732], [6.66, 0.384, 16.353], [10.024, 4.237, 18.356], [4.026, 1.182, 14.078], [8.23, 2.143, 17.486], [6.101, 3.956, 15.13], [8.556, 8.634, 11.559], [4.67, 1.291, 20.436], [1.058, 9.065, 15.364]]}, "structure_after_r2SCAN": {"cell_angstrom": [10.5, 10.5, 30.0], "elements": "Si O O O O O O Si O Si O O Si O Si Si O O O O O O O Si O Si Si Si O Si O O Si O Si O O O Si Si O O O O O O Si Si O O O O O O Si Si O O O O O Si Si O O O O Si O Si O Si O Hf Hf O Hf Hf Hf O O Hf Hf O O Hf Hf O Hf O O O O O O O Hf O Hf Hf O O O Hf O O O O O O Hf O O Hf O O O Hf O O O Hf O O O Hf O Hf O O O O O O O Hf Hf O Hf Hf O O O O O O O O O Dy Dy O Po Dy O O O Po O O Po O O O Po Dy", "tags": "0001010101010001011001101010100111000001011010011110001100101100101111101222212122212212112121222111122122112211111112222221122111212121122121111111111111111111111111", "positions_angstrom": [[4.192, 7.309, 6.534], [10.113, 2.678, 7.21], [5.676, 0.878, 5.412], [3.277, 5.52, 11.981], [7.445, 2.252, 6.917], [5.099, 8.1, 13.004], [2.158, 2.069, 6.688], [4.904, 9.182, 11.849], [2.629, 6.923, 6.306], [9.094, 1.77, 10.631], [1.363, 6.406, 8.634], [10.558, 0.398, 15.796], [7.486, 5.762, 8.868], [6.693, 7.176, 8.755], [5.198, 10.013, 6.231], [9.342, 9.337, 10.214], [8.448, 8.192, 6.667], [9.731, 3.237, 10.798], [1.004, 5.519, 13.081], [10.499, 6.681, 6.267], [5.989, 3.708, 5.544], [3.812, 3.422, 10.37], [1.706, 7.379, 11.213], [3.377, 1.341, 7.484], [2.889, 4.22, 18.366], [1.363, 6.176, 7.006], [8.946, 8.858, 13.102], [5.959, 2.256, 6.294], [8.17, 10.228, 13.542], [1.162, 3.162, 7.37], [6.44, 9.789, 7.252], [1.784, 2.302, 16.484], [0.693, 6.954, 9.998], [10.552, 8.427, 9.664], [8.837, 1.728, 7.514], [5.156, 6.067, 6.174], [8.263, 9.516, 9.07], [6.666, 4.734, 7.914], [5.213, 7.354, 9.372], [0.945, 1.677, 15.275], [4.788, 8.552, 5.628], [8.986, 8.697, 15.946], [4.93, 5.873, 10.045], [4.737, 2.256, 7.394], [10.534, 9.097, 13.344], [1.644, 3.34, 8.925], [6.424, 5.077, 6.32], [7.11, 0.669, 12.742], [7.931, 1.619, 11.72], [4.625, 5.623, 14.355], [6.084, 10.298, 11.87], [8.926, 6.031, 8.185], [8.643, 1.626, 9.122], [3.774, 10.405, 6.9], [5.276, 4.228, 13.851], [9.148, 4.741, 11.15], [4.245, 7.67, 8.131], [7.83, 5.786, 5.819], [5.025, 8.547, 10.381], [1.404, 4.589, 6.683], [4.536, 1.339, 16.058], [2.134, 6.498, 12.534], [8.938, 6.659, 6.674], [8.978, 0.225, 6.902], [9.983, 0.312, 10.753], [2.813, 1.052, 8.981], [10.216, 5.849, 10.629], [2.546, 2.435, 9.954], [1.832, 1.888, 11.263], [4.404, 4.758, 11.118], [7.785, 5.086, 10.306], [8.029, 9.513, 7.46], [6.38, 8.761, 18.154], [9.988, 1.23, 23.99], [4.74, 9.064, 22.889], [1.241, 7.625, 24.413], [6.489, 1.228, 23.99], [4.906, 8.066, 19.423], [9.988, 6.48, 23.989], [3.533, 9.395, 15.457], [2.99, 7.947, 22.596], [8.238, 9.066, 22.892], [2.99, 6.476, 23.986], [6.484, 6.756, 19.804], [1.236, 5.184, 24.356], [1.239, 3.813, 22.887], [8.837, 3.18, 18.962], [8.234, 5.186, 24.362], [1.849, 8.458, 18.897], [3.096, 1.268, 19.656], [8.24, 2.379, 24.416], [9.456, 5.807, 15.634], [6.489, 2.699, 22.601], [3.497, 9.955, 12.04], [8.24, 7.628, 24.417], [4.738, 7.625, 24.415], [8.238, 3.816, 22.89], [8.123, 3.912, 20.724], [10.668, 6.004, 17.502], [7.973, 8.093, 19.124], [8.491, 9.01, 20.773], [2.989, 2.696, 22.595], [4.737, 2.376, 24.415], [8.784, 0.096, 16.737], [8.234, -0.063, 24.365], [9.977, -0.023, 22.405], [1.854, 0.826, 14.145], [3.954, 3.185, 13.994], [1.242, 2.375, 24.414], [2.985, -0.028, 22.404], [10.234, 4.658, 14.213], [3.724, 6.56, 16.652], [4.848, 9.504, 20.698], [5.126, 9.934, 16.835], [6.839, 3.861, 18.481], [5.905, 8.362, 15.662], [4.618, 4.136, 20.634], [1.24, 9.063, 22.888], [9.988, 7.951, 22.601], [6.484, -0.024, 22.405], [1.236, -0.066, 24.358], [4.739, 3.814, 22.888], [2.986, 5.222, 22.403], [5.601, 0.934, 18.462], [8.926, 9.79, 18.51], [6.489, 6.477, 23.989], [6.483, 5.225, 22.403], [6.426, 4.82, 20.253], [1.413, 3.741, 20.661], [3.366, 7.078, 19.957], [4.74, -0.066, 24.36], [9.935, 1.738, 19.753], [6.49, 7.95, 22.601], [1.334, 5.143, 15.928], [9.977, 5.226, 22.404], [2.647, 5.138, 20.21], [10.095, 10.276, 20.222], [9.989, 2.701, 22.601], [2.989, 1.227, 23.988], [4.295, 7.556, 14.754], [4.739, 5.183, 24.359], [1.008, 7.915, 17.095], [1.168, 6.392, 19.181], [3.71, 9.094, 18.18], [10.521, 2.736, 14.492], [8.915, 4.745, 12.74], [2.428, 7.532, 13.772], [6.25, 1.536, 13.784], [0.994, -0.167, 18.659], [1.47, -0.026, 12.049], [1.472, 2.266, 18.753], [5.539, 4.312, 12.228], [3.227, 4.638, 16.386], [6.456, 2.476, 16.69], [8.853, 6.732, 18.036], [8.255, 7.511, 13.697], [1.039, 8.932, 20.708], [7.795, 7.152, 15.636], [6.909, 0.295, 16.235], [10.329, 4.117, 18.195], [4.182, 1.168, 14.082], [8.539, 2.054, 17.284], [6.36, 3.892, 14.996], [8.683, 8.657, 11.5], [4.874, 1.083, 20.335], [1.281, 9.02, 15.254]]}, "notes_on_the_results": {"known_limit": "Where our DFT code holds a lanthanide's 4f shell in the core, it uses pslibrary's PAW files with an added f projector. That projector was set by agreement with VASP, so a repeat in VASP isn't wholly independent. "}, "run_times": ["melt and quench of 2 cells with the learned potential PET-MAD, 64 runs (166 atoms): 2,064 to 7,037 s each on 4 vCPUs (AMD EPYC, Intel Xeon).", "r²SCAN relaxation in our DFT code, 128 runs (166 atoms): 518 to 2,985 s each on 16 vCPUs (AMD EPYC, Intel Xeon).", "HSE06 single point in our DFT code, 4 runs (166 atoms): 875 to 1,582 s each on 16 vCPUs (AMD EPYC, Intel Xeon)."]}